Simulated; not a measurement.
{"property": "formation energy and charge levels of a defect in a 2D semiconductor or insulator", "host": "monolayer WS₂ (2H)", "formula": "WS2", "defect": "Al on a site of S", "symbol": "Al_S", "series": ["Atoms on a site of S, in monolayer WS₂, with what is put in changing", "Monolayers with Al on the site of an anion, with the host changing"], "method": "Plane-wave PAW DFT in our DFT code, on a free-standing monolayer that repeats only in its plane, with no symmetry and no vibrations. r²SCAN+rVV10 made 91 rough relaxations in a cell of 48 sites at one k-point, from different sites, remade bonds, random moves and net spins, and from the lowest neutral shapes among 120 relaxations in the learned potential PET-MAD and in another. r²SCAN+rVV10 relaxed the lowest few at each charge in the main cell of 108 sites at Γ, and HSE06, which has no dispersion here, relaxed the lowest few of those, and each charge's shape at the next. r²SCAN+rVV10 also tried HSE06's lowest. rev-vdW-DF2 relaxed only r²SCAN+rVV10's lowest, or failing that HSE06's. Each of these three functionals has its own lattice, which is held. Forces were brought under 0.025 eV/Å. The charges from −2 to +2 were tried. The screened hybrid is a single point on HSE06's structure. It is r²SCAN with a share of exact exchange that follows the sheet's calculated screening, from 7% at short range to 100% at long range. Spin–orbit coupling is only in the values that name it, which are single points with any moment along the normal. Each listed charge's lowest state in the main cell was tested by our DFT code's search for lower electronic states. A charged cell is corrected to a lone defect by our own form of the dielectric-slab correction (after Komsa and others, Phys. Rev. X 4, 031044), with r²SCAN+rVV10's static polarisabilities and the far atoms' potentials.", "lab_check_and_known_error": "This kind missed its lab check for levels, sites and ionisation energies, and passed it for the type of doping. The levels were measured by tunnelling in Mo and W dichalcogenides on substrates, while these sheets are free, and are themselves uncertain by 0.1 to 0.35 eV. With spin–orbit shifts added, HSE06's one-electron levels missed 21 measured depths by 0.30 eV on average (14% of the gap, against a mark of 10%), mostly by being shallower, and ordered 87% of clearly different pairs rightly. Its charge transition levels missed 12 by 0.29 eV (15%), the screened hybrid's by 0.27 (14%), and both ordered only 55% rightly. HSE06 had the measured type of doping in 24 of 26 cases, and the site, shape or spin in 10 of 14, some of them measured on thicker crystals, and two hosts' ionisation energies missed by 3% on average. Before doubtful measurements were set aside those were 25 of 29, 10 of 15 and, for three hosts, 6%. No formation energy was checked against a measurement. In r²SCAN+rVV10, and mostly in Mo and W dichalcogenides, a cell about twice as large moved formation energies and levels by 0.02 eV on average (under 1% of the mean energy or gap), though a shallow carrier's can move by 0.2. In that functional VASP repeated 49 formation energies to 0.02 eV on average (0.7% of their mean size), and 99 levels to under 0.01 eV (0.3% of the gap). In 59 cases from across this kind, a search with three times the starts found an HSE06 state that was over 0.1 eV lower (4% of a typical gap) at 10 of 195 charges, by up to 0.85 eV, though at none in a Mo or W dichalcogenide.", "definitions": "A defect counts as named while its guests stay near their sites and no other atom leaves its own by most of a bond. Other defects of the same atoms, such as swaps, weren't searched in full. Charge transition levels are thermodynamic, between the lowest shapes and spins found at each charge, and include the weakly screened energy of charging a sheet in vacuum. Of the band gaps, only the screened hybrid's and G₀W₀'s have that energy too, so a level just beyond another method's edge (a negative depth) can be inside a free sheet's gap. The screened hybrid's depths can be a few tenths of an eV too large, as its gap is mostly wider than G₀W₀'s and lacks spin–orbit coupling. A substrate or a dielectric would narrow the gap, and make donors and acceptors shallower. A carrier spreads over the cell if its mean weight on the outer half of the atoms is over 60% of that on all. A charge that is only such a carrier isn't counted, and a method that doesn't hold a charge has no value for its levels. A defect that is positive at mid-gap acts as a donor, and one that is negative as an acceptor, while a neutral one may still be a deep trap. There two charges are given where a level lies within 0.1 eV, and a neutral defect's spread carrier counts as given up. The screening length is 2π times the in-plane polarisability. One-electron levels are Kohn–Sham eigenvalues above that method's valence band, aligned by the far atoms with no charge correction. They're among the ten bands on either side of the last filled one, less those that spread over the cell. Without spin or spin–orbit coupling each holds two electrons. HSE06's solid reservoirs have r²SCAN+rVV10's cells, which are scaled to its own minimum unless they hold layers, chains or molecules. In a limit that is rich in one of the host's elements, the monolayer sets the other's, and no further compound is considered. A method in which the monolayer is unstable against its elements has no such limits. Heights count from the bent sheet, and nearest atoms are in Å from the defect's middle, with z along the normal. Moments are Hirshfeld's. A small v is a vacancy.", "notes": ["Al_S(0) ended with other moments in r²SCAN+rVV10 with spin–orbit coupling than it started with.", "Al_S(-1) has another spin within 0.05 eV in HSE06, so its spin is undecided.", "Al_S(-1) ended with other moments in r²SCAN+rVV10 with spin–orbit coupling than it started with.", "In r²SCAN+rVV10 the level to the charge +2 lies well inside the valence band, and isn't listed."], "host_values": {"lattice_constants_Å": {"HSE06": [3.159], "r²SCAN+rVV10": [3.17], "rev-vdW-DF2": [3.173]}, "bonds_in_HSE06_Å": {"W–S": [2.4]}, "band_gap_eV": {"HSE06": 2.36, "screened hybrid": 2.93, "r²SCAN+rVV10": 1.97, "rev-vdW-DF2": 1.86, "r²SCAN+rVV10 with spin–orbit coupling": 1.71, "G₀W₀ from r²SCAN, on HSE06's structure": 2.7}, "valence_band_from_the_vacuum_eV": {"HSE06": -6.11, "screened hybrid": -6.43, "r²SCAN+rVV10": -5.95, "rev-vdW-DF2": -5.93, "r²SCAN+rVV10 with spin–orbit coupling": -5.72}, "static_screening_length_in_r²SCAN+rVV10_Å": 37.7, "formation_energy_eV_per_formula_unit": {"HSE06": -2.74, "r²SCAN+rVV10": -2.55, "rev-vdW-DF2": -2.49}}, "formation_energy_when_neutral_eV": {"from fcc Al and α-S": {"HSE06": 4.16, "r²SCAN+rVV10": 4.24, "rev-vdW-DF2": 4.08}, "on the two limits": "They are lower bounds, since a guest's own compounds with the host's elements may form first, which can raise them by several eV.", "W-rich, with Al from fcc Al": {"HSE06": 2.79, "r²SCAN+rVV10": 2.97, "rev-vdW-DF2": 2.83}, "S-rich, with Al from fcc Al": {"HSE06": 4.16, "r²SCAN+rVV10": 4.24, "rev-vdW-DF2": 4.08}}, "charge_with_the_Fermi_level_at_mid_gap": {"HSE06": "0", "screened hybrid": "0", "r²SCAN+rVV10": "0", "rev-vdW-DF2": "0"}, "charges_stable_within_the_gap": {"HSE06": [1, 0, -1], "screened hybrid": [1, 0, -1]}, "charge_transition_levels": [{"transition": "(+1/0)", "from_the_vacuum_eV": {"HSE06": -5.6, "screened hybrid": -5.74, "r²SCAN+rVV10": -5.73, "rev-vdW-DF2": -5.39, "r²SCAN+rVV10 with spin–orbit coupling": -5.7}, "above_the_valence_band_eV": {"HSE06": 0.51, "screened hybrid": 0.69, "r²SCAN+rVV10": 0.22, "rev-vdW-DF2": 0.54, "r²SCAN+rVV10 with spin–orbit coupling": 0.03}, "below_the_conduction_band_eV": {"HSE06": 1.85, "screened hybrid": 2.24, "r²SCAN+rVV10": 1.75, "rev-vdW-DF2": 1.32, "r²SCAN+rVV10 with spin–orbit coupling": 1.69}}, {"transition": "(0/-1)", "from_the_vacuum_eV": {"HSE06": -4.48, "screened hybrid": -4.51, "r²SCAN+rVV10": -4.54, "rev-vdW-DF2": -4.63, "r²SCAN+rVV10 with spin–orbit coupling": -4.53}, "above_the_valence_band_eV": {"HSE06": 1.63, "screened hybrid": 1.92, "r²SCAN+rVV10": 1.41, "rev-vdW-DF2": 1.3, "r²SCAN+rVV10 with spin–orbit coupling": 1.19}, "below_the_conduction_band_eV": {"HSE06": 0.73, "screened hybrid": 1.01, "r²SCAN+rVV10": 0.56, "rev-vdW-DF2": 0.57, "r²SCAN+rVV10 with spin–orbit coupling": 0.52}}, {"transition": "(-1/-2)", "from_the_vacuum_eV": {"HSE06": -3.43, "screened hybrid": -3.45, "r²SCAN+rVV10": -3.48, "rev-vdW-DF2": -3.56, "r²SCAN+rVV10 with spin–orbit coupling": -3.47}, "above_the_valence_band_eV": {"HSE06": 2.69, "screened hybrid": 2.98, "r²SCAN+rVV10": 2.47, "rev-vdW-DF2": 2.36, "r²SCAN+rVV10 with spin–orbit coupling": 2.25}, "below_the_conduction_band_eV": {"HSE06": -0.33, "screened hybrid": -0.06, "r²SCAN+rVV10": -0.5, "rev-vdW-DF2": -0.5, "r²SCAN+rVV10 with spin–orbit coupling": -0.54}}], "agreement_of_the_methods": "HSE06, r²SCAN+rVV10 and rev-vdW-DF2 agree on the sign of the formation energy from the elements, and span 0.16 eV, or 4% of the largest. HSE06, screened hybrid, r²SCAN+rVV10 and rev-vdW-DF2 agree on its charge at mid-gap. From the vacuum, the 4 functionals' (+1/0) levels span 0.35 eV, or 15% of HSE06's gap. From the vacuum, the 4 functionals' (0/-1) levels span 0.15 eV, or 6% of HSE06's gap. From the vacuum, the 4 functionals' (-1/-2) levels span 0.13 eV, or 6% of HSE06's gap.", "states": [{"charge": 1, "method": "HSE06", "net_spin_μB": 0, "structure": "One Al lies 1.36 Å outwards and 0.67 Å sideways from a site of S, with 1 W at 3.19 Å. From it, that site's other neighbours are 2 W at 3.67 Å.", "Bader_charges_e": ["Al +0.71"], "one_electron_levels_in_the_gap_eV": {"HSE06": ["1.52: empty, 65% on W, 31% on S", "1.59: empty, 64% on W, 31% on S"], "r²SCAN+rVV10 with spin–orbit coupling": ["0.85 (×2): empty", "1.03 (×2): empty"]}, "charge_correction_eV": 0.84, "nearest_atoms": ["Al 0.29 0.16 2.85", "W -0.29 -1.91 -0.12", "W -1.81 0.72 -0.12", "W 1.23 0.71 -0.15", "S 2.77 -0.17 1.49", "S 1.23 2.49 1.49", "S -1.82 -2.82 1.49", "S -1.82 2.49 1.50", "S 1.24 -2.82 1.50", "S -3.36 -0.16 1.49", "S -0.30 -0.17 -1.73"], "next_states_found": [{"higher_by_eV": {"HSE06": 0.22}, "net_spin_μB": 2, "structure": "One Al lies 0.56 Å outwards and 0.60 Å sideways from a site of S, with 2 S at 2.63 Å and 3 W at 2.73 (×2) and 3.16 Å."}]}, {"charge": 0, "method": "HSE06", "net_spin_μB": 3, "structure": "One Al lies 0.44 Å outwards from a site of S, with 3 W at 2.74 Å.", "largest_moments_μB": ["Al 0.90", "W 0.48", "W 0.48", "W 0.48"], "Bader_charges_e": ["Al +0.93"], "one_electron_levels_in_the_gap_eV": {"HSE06": ["0.27 (×2): up, filled, 58% on W, 30% on S, 11% on Al", "1.56 (×2): down, empty, 57% on W, 28% on S, 15% on Al", "2.07: down, empty, 50% on Al, 28% on W, 21% on S"], "r²SCAN+rVV10 with spin–orbit coupling": ["0.14 (×2): filled", "0.88: empty", "0.96: empty", "1.59: empty"]}, "nearest_atoms": ["Al 0.00 0.00 1.96", "W 0.00 -1.82 -0.09", "W -1.58 0.91 -0.09", "W 1.58 0.91 -0.09", "S -1.56 2.70 1.52", "S 1.56 -2.69 1.52", "S 3.11 0.00 1.52", "S 1.55 2.70 1.52", "S -3.12 0.00 1.52", "S -1.56 -2.70 1.52", "S 0.00 0.00 -1.63"], "next_states_found": [{"higher_by_eV": {"HSE06": 0.2}, "net_spin_μB": 1, "structure": "One Al lies 0.44 Å outwards and 0.06 Å sideways from a site of S, with 3 W at 2.71 (×2) and 2.79 Å. Its moments are opposed (a broken-symmetry state), so this isn't a true gap between multiplets."}, {"higher_by_eV": {"HSE06": 0.22}, "net_spin_μB": 1, "structure": "One Al lies 1.03 Å outwards and 0.20 Å sideways from a site of S, with 3 W at 3.15, 3.17 and 3.25 Å."}]}, {"charge": -1, "method": "HSE06", "net_spin_μB": 2, "structure": "One Al lies 0.34 Å outwards and 0.10 Å sideways from a site of S, with 3 W at 2.64, 2.68 and 2.70 Å.", "largest_moments_μB": ["Al 0.78", "W 0.43", "W 0.33", "W 0.07", "W -0.05"], "Bader_charges_e": ["Al +1.09"], "one_electron_levels_in_the_gap_eV": {"HSE06": ["0.47: up, filled, 53% on Al, 28% on W, 19% on S", "0.65: up, filled, 57% on W, 29% on S, 14% on Al", "0.72: up, filled, 53% on W, 27% on S, 20% on Al", "0.94: down, filled, 57% on W, 28% on S, 15% on Al", "1.84: down, empty, 58% on W, 28% on S, 15% on Al"], "r²SCAN+rVV10 with spin–orbit coupling": ["0.28: filled", "0.48: filled", "0.56: filled", "0.71: filled", "1.20: empty"]}, "charge_correction_eV": 0.78, "nearest_atoms": ["Al 0.00 0.00 1.86", "W -0.11 -1.88 -0.07", "W -1.68 0.79 -0.07", "W 1.56 0.85 -0.08", "S 1.52 2.63 1.53", "S -1.62 2.60 1.53", "S 1.48 -2.74 1.52", "S 3.08 -0.06 1.53", "S -1.65 -2.77 1.53", "S -3.21 -0.09 1.53", "S -0.06 -0.06 -1.60"], "next_states_found": [{"higher_by_eV": {"HSE06": 0.01}, "net_spin_μB": 0, "structure": "One Al lies on a site of S, with 3 W at 2.49 Å."}, {"higher_by_eV": {"HSE06": 0.09}, "net_spin_μB": 0, "structure": "One Al lies 0.34 Å outwards and 0.10 Å sideways from a site of S, with 3 W at 2.63, 2.67 and 2.70 Å. Its moments are opposed (a broken-symmetry state), so this isn't a true gap between multiplets."}]}, {"charge": -2, "method": "HSE06", "net_spin_μB": 1, "structure": "One Al lies 0.25 Å outwards from a site of S, with 3 W at 2.62 Å.", "largest_moments_μB": ["Al 0.66"], "Bader_charges_e": ["Al +1.18"], "one_electron_levels_in_the_gap_eV": {"HSE06": ["0.10: up, filled, 56% on W, 43% on S", "1.10 (×3): up, filled, 45% on W, 30% on Al, 24% on S", "0.11: down, filled, 56% on W, 43% on S", "1.20 (×2): down, filled, 58% on W, 27% on S, 15% on Al"], "r²SCAN+rVV10 with spin–orbit coupling": ["0.80: filled", "0.89: filled", "0.95 (×2): filled", "1.01: filled"]}, "charge_correction_eV": 3.19, "nearest_atoms": ["Al 0.00 0.00 1.78", "W -1.61 0.93 -0.06", "W 0.00 -1.86 -0.06", "W 1.61 0.93 -0.06", "S -3.13 0.00 1.53", "S -1.57 2.71 1.53", "S 1.56 -2.71 1.53", "S 1.56 2.71 1.53", "S 3.13 0.00 1.53", "S -1.56 -2.71 1.53", "S 0.00 0.00 -1.57"]}], "lowest_neutral_shapes_of_the_search": [{"method": "r²SCAN+rVV10, roughly, in the small cell", "above_the_lowest_eV": 0.0, "net_spin_μB": 3, "structure": "One Al lies 0.44 Å outwards from a site of S, with 3 W at 2.74 Å."}, {"method": "r²SCAN+rVV10, roughly, in the small cell", "above_the_lowest_eV": 0.31, "net_spin_μB": 1, "structure": "One Al lies 1.01 Å outwards and 0.28 Å sideways from a site of S, with 3 W at 3.10, 3.14 and 3.26 Å."}], "run_times": ["r²SCAN+rVV10 single point in our DFT code (48 atoms): 13 s on 4 vCPUs (AMD EPYC).", "r²SCAN+rVV10 rough relaxations of the search, up to eight in turn, in our DFT code, 21 runs (48 atoms): 45 to 1,565 s each on 4 vCPUs (AMD EPYC, Intel Xeon).", "relaxations with a learned potential, and not DFT (48 atoms): 6 s on one shared H100.", "relaxations with the learned potential PET-MAD, and not DFT (48 atoms): 67 s on 16 vCPUs (Intel Xeon).", "r²SCAN+rVV10 single point in our DFT code, 6 runs (108 atoms): 21 to 81 s each on 16 vCPUs (AMD EPYC).", "r²SCAN+rVV10 relaxation in our DFT code, 8 runs (108 atoms): 37 to 224 s each on 16 vCPUs (AMD EPYC, Intel Xeon).", "HSE06 single point in our DFT code (108 atoms): 15 s on one H200.", "HSE06 relaxation in our DFT code (108 atoms): 14 s on one H100.", "HSE06 relaxation in our DFT code, 10 runs (108 atoms): 13 to 32 s each on one H200.", "HSE06 search for a lower electronic state in our DFT code, 3 runs (108 atoms): 25 to 36 s each on one H200.", "r²SCAN+rVV10 search for a lower electronic state in our DFT code, 5 runs (108 atoms): 147 to 274 s each on 16 vCPUs (AMD EPYC).", "screened hybrid single point in our DFT code (108 atoms): 20 s on one H200.", "screened hybrid single point with a search for a lower electronic state in our DFT code, 4 runs (108 atoms): 32 to 90 s each on one H200.", "rev-vdW-DF2 single point in our DFT code (108 atoms): 19 s on 16 vCPUs (AMD EPYC).", "rev-vdW-DF2 relaxation with a search for a lower electronic state in our DFT code, 4 runs (108 atoms): 56 to 142 s each on 16 vCPUs (AMD EPYC).", "r²SCAN+rVV10 spin–orbit single point in our DFT code (108 atoms): 9 s on one H200.", "r²SCAN+rVV10 spin–orbit single point with a search for a lower electronic state in our DFT code, 4 runs (108 atoms): 21 to 47 s each on one H200.", "HSE06 search for a lower electronic state in our DFT code (108 atoms): 33 s on one H100.", "HSE06 search for a lower electronic state in our DFT code (108 atoms): 604 s on 32 vCPUs (AMD EPYC)."]}